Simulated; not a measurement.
{"formula": "Sr6Bi2NS", "space_group": "Fm-3m", "property": "orbital make-up of the electronic states", "method": {"name": "r²SCAN+rVV10, with Löwdin's projections of the states", "program": "our DFT code", "known_error": "In our tests on 61 crystals, our DFT code and VASP agreed within 0.05 eV on a centre and 1 point on a share nine times in ten, but another choice of orbitals often changes a share by 10 to 60% of itself, and typically moves a centre by 0.1 eV, or by 0.3 for an early metal's d and 0.7 for a metal's p."}, "notes": ["Our DFT code projects the states on free atoms' orbitals, made orthogonal by Löwdin's method, and our own script averages over energy, so counts and shares are approximate.", "A shell's centre is the mean energy of the middle 80% of its filled states, over all its element's atoms, and its marks are the means around their 10% and 90% points. Its count includes its share of the bonds, so a formally empty shell has one too.", "What a shell has below the lowest energy that is counted, as in the 2s bands of N, O and F, is left out, so its count can be short.", "Energies are from the Fermi level, and states are counted down to −12 eV, or −17 for Bi 6s. A shell may have gaps between its marks, so its centre is a mean and needn't be a level. Weight in a distant band can pull a mark far out, and the centre too.", "Densities of states are of both spins, and are converged to about 5%, except beside narrow peaks and in dips. Those at the Fermi level are averaged over about 0.1 eV, so beside a steep edge they take in its tail.", "The rest of the states lies in shells that aren't named, such as most elements' outer s, or in no orbital, as between the atoms. Most metals' empty p shells aren't projected on, so their neighbours' counts and shares take in part of that weight.", "The empty d shell of Sr is projected on for the shares, and not for the counts.", "The d shell of Sr is wide enough to take in part of the neighbours' states, so its weight at the Fermi level can be too high.", "These states are calculated without spin–orbit coupling, which would split Bi 6p."], "values": {"filled_shells": {"Bi 6s": {"electrons_per_atom": 1.9, "centre_eV": -11.38, "lower_mark_eV": -11.5, "upper_mark_eV": -11.2}, "Bi 6p": {"electrons_per_atom": 4.8, "centre_eV": -2.9, "lower_mark_eV": -3.7, "upper_mark_eV": -2.4}, "N 2p": {"electrons_per_atom": 4.9, "centre_eV": -3.18, "lower_mark_eV": -3.8, "upper_mark_eV": -2.9}, "S 3p": {"electrons_per_atom": 5.4, "centre_eV": -5.22, "lower_mark_eV": -5.4, "upper_mark_eV": -3.9}}, "states_at_the_fermi_level_per_eV_per_atom": 0.3, "mean_states_per_eV_per_atom_in_ranges_from_the_fermi_level": {"−1.5 to 0 eV": 0.067, "−0.3 to 0 eV": 0.21, "0 to 0.3 eV": 0.51, "0 to 1.5 eV": 0.99}, "shares_at_the_fermi_level_percent": {"Sr 4d": 74, "Bi 6s": 4, "Bi 6p": 3, "the rest": 18}, "states_at_the_fermi_level_per_eV_per_atom_of_its_element": {"Sr 4d": 0.38, "Bi 6s": 0.068, "Bi 6p": 0.046, "N 2p": 0.01, "S 3p": 0.007}}, "structure": {"cell": {"a": 10.829}, "sites": [["Sr", "24e", 0.2358, 0, 0], ["Bi", "8c", 0.25, 0.25, 0.25], ["N", "4a", 0, 0, 0], ["S", "4b", 0.5, 0.5, 0.5]], "relaxed_in": "r²SCAN+rVV10", "starting_structure": "a calculated one from the Alexandria database"}, "ground_state": {"method": "r²SCAN+rVV10", "program": "our DFT code", "energy_above_hull_meV_per_atom": 94, "magnetic_order": "none"}, "notes_on_the_results": {"notes": ["Within 1.5 eV of the Fermi level the density of states, per eV and atom and averaged over about 0.1 eV, is highest (1.77) at +0.95 eV. It stays above half of that from +0.73 to +1.28 eV. Unaveraged, it is under 0.002, as in a gap or a very light band, from about −1.85 to −0.80 eV.", "The remaining notes are on the crystal's structure and ground state.", "The crystal's relaxation began in space group I4/mmm with 10 atoms in the primitive cell, and ended within 0.03 Å of the higher symmetry of space group Fm-3m."]}, "run_times": {"this_property": ["Our DFT code, r²SCAN+rVV10 single point with density of states, 2 runs (10 atoms, 7×7×7 k-mesh, 12×12×12 k-mesh for the density of states): 28 to 41 s each on 16 vCPUs (AMD EPYC).", "Of these, the runs added for the analysis of the shells (methods run: r²SCAN+rVV10) used 7.5 vCPU-minutes.", "Of these, the runs added for the analysis of the Fermi level (methods run: r²SCAN+rVV10) used 11 vCPU-minutes.", "A calculation may also rest on runs that weren't added for it."]}}